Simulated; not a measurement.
{"formula": "CaYIn", "space_group": "P3m1", "property": "plasma frequency and Fermi velocity", "method": {"name": "r²SCAN", "program": "The DFT code and BoltzTraP2 26.3.1", "known_error": "In our tests on 28 metals, its plasma frequencies missed the measured ones by 13% in the median and were mostly too high, most of all in the magnets Fe and FeSn, at 1.7 and 2.6 times the measured."}, "notes": ["BoltzTraP2 interpolated the bands from 375 irreducible k-points. The sums over the Fermi surface are at 300 K, without spin–orbit coupling. The plasma frequency is Drude's, unscreened. All electrons are taken to have one mean free path λ, which isn't calculated. Correlations that make electrons heavier are left out."], "caution": "The crystal's structure or ground state is in some doubt; see the notes after the results.", "structure": {"cell": {"a": 5.368, "c": 7.094}, "sites": [["Ca", "1a", 0, 0, 0], ["Ca", "1b", "1/3", "2/3", 0.2374], ["Y", "1a", 0, 0, 0.4968], ["Y", "1c", "2/3", "1/3", 0.7538], ["In", "1b", "1/3", "2/3", 0.7357], ["In", "1c", "2/3", "1/3", 0.2647]], "relaxed_in": "r²SCAN", "starting_structure": "a calculated one from the Alexandria database"}, "values": {"plasma_frequency_eV": 1.65, "rms_fermi_velocity_1e5_m_per_s": 4.02, "resistivity_times_mean_free_path_1e-16_ohm_m2": 77.8, "lowest_plasma_frequency_eV": 1.58, "highest_plasma_frequency_eV": 1.69, "resistivity_times_mean_free_path_along_best_axis_1e-16_ohm_m2": 74.7, "resistivity_times_mean_free_path_along_worst_axis_1e-16_ohm_m2": 79.4}, "ground_state": {"method": "r²SCAN", "program": "dft", "energy_above_hull_meV_per_atom": 36, "magnetic_order": "none"}, "notes_on_the_results": {"notes": ["The plasma frequency is 1.69 eV in the ab plane and 1.58 along c, with a root mean square of 1.65. On their own k-mesh, these sums have 0.19 states per eV and atom at the Fermi level.", "The resistivity times λ is 79.4 × 10⁻¹⁶ Ω m² in the ab plane and 74.7 along c, with a harmonic mean of 77.8.", "The remaining notes are on the crystal's structure and ground state.", "The crystal lies 36 meV per atom above another structure of this formula, one from OQMD in space group P6_3/mmc."]}, "run_times": {"this_property": ["r²SCAN single point with band energies, 2 runs (6 atoms, 288 k-points): 19 s (bands at 60 k-points) and 23 s (bands at 131 k-points) on 4 vCPUs (AMD EPYC).", "r²SCAN single point with band energies, 3 runs (6 atoms, 288 k-points): from 12 s (bands at 320 k-points) to 14 s (bands at 375 k-points) on 16 vCPUs (AMD EPYC), summing to 39 s.", "BoltzTraP2, band interpolation and Boltzmann transport, 3 runs (6 atoms, 5 bands): from 3 s (60 irreducible k-points) to 3 s (375 irreducible k-points) on 4 vCPUs (Intel Xeon), summing to 9 s.", "Together these used 14 vCPU-minutes."]}}